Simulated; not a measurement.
{"formula": "Ba2MgO3", "space_group": "C2/c", "property": "elastic stiffness", "method": {"name": "r²SCAN, from the stresses under strains of about 1% with the atoms relaxed, at 0 K", "program": "dft", "known_error": "In our tests of r²SCAN on semiconductors and insulators without moments, the bulk modulus was typically 6% from the measured one (167 crystals), and the shear modulus 4%, mostly too high (57)."}, "notes": ["The constants are the independent ones, in Voigt's notation, with x along a and y in the plane of a and b.", "The first three moduli are a polycrystal's, as Hill's means of Reuss's and Voigt's bounds, and they give the sound speeds and the Debye temperature. The hydrostatic bulk modulus is a single crystal's, in the limit of zero pressure. The minimum conductivity is Cahill's estimate of what vibrations alone would carry in the same solid fully disordered, at high temperature, and isn't the crystal's.", "An elastically stable crystal can still have unstable vibrations.", "The remaining notes are on the crystal's structure and ground state.", "The gap in r²SCAN is typically 20 to 30% too narrow, by our tests."], "values": {"bulk_modulus_GPa": 77.7, "shear_modulus_GPa": 36.1, "young_modulus_GPa": 93.7, "poisson_ratio": 0.3, "elastically_stable": true, "elastic_constants_GPa": {"C11": 110, "C12": 43.7, "C13": 51.9, "C22": 144, "C23": 58.6, "C33": 154, "C44": 35.7, "C55": 44.0, "C66": 23.2, "C15": -11.9, "C25": -4.7, "C35": 0.0, "C46": -2.6}, "density_g_per_cm3": 5.43, "hydrostatic_bulk_modulus_GPa": 75.8, "bulk_modulus_bounds_GPa": [75.8, 79.6], "shear_modulus_bounds_GPa": [34.6, 37.5], "universal_anisotropy_index": 0.47, "bulk_over_shear_modulus": 2.16, "young_moduli_along_x_y_z_GPa": [85.1, 115, 118], "linear_compressibilities_along_x_y_z_per_TPa": [6.44, 3.91, 2.83], "longitudinal_sound_speed_km_per_s": 4.81, "transverse_sound_speed_km_per_s": 2.58, "mean_sound_speed_km_per_s": 2.88, "debye_temperature_K": 329, "minimum_lattice_thermal_conductivity_W_per_m_K": 0.82}, "structure": {"cell": {"a": 5.905, "b": 11.415, "c": 12.616, "beta": 93}, "sites": [["Ba", "8f", 0.2358, 0.2054, 0.3496], ["Ba", "8f", 0.2417, 0.1064, 0.9247], ["Mg", "8f", 0.2342, 0.4992, 0.8342], ["O", "4e", 0, 0.002, 0.25], ["O", "4e", 0, 0.413, 0.25], ["O", "8f", 0.1758, 0.3319, 0.8677], ["O", "8f", 0.2214, 0.0973, 0.5368]], "relaxed_in": "r²SCAN", "starting_structure": "a calculated one from the Materials Project"}, "ground_state": {"method": "r²SCAN", "program": "dft", "energy_above_hull_meV_per_atom": 31, "magnetic_order": "none"}, "run_times": {"this_property": ["r²SCAN relaxation in a fixed cell for the elastic constants, 8 runs (24 atoms, 50 k-points): from 51 s (4 steps) to 2.6 min (5 steps) on 4 vCPUs, summing to 12 min.", "r²SCAN relaxation in a fixed cell for the elastic constants (24 atoms, 50 k-points, 2 steps): 3 s on one H100 GPU.", "Together these used 46 vCPU-minutes and 3 s of an H100."]}}